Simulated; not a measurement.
{"film": "Ir", "face": "Ir(111)", "precursor": "Ir(EtCp)(CO)2", "co_reactants": ["O2"], "abbreviations": {"EtCpH": "1-ethylcyclopentadiene, C7H10", "EtCp": "ethylcyclopentadienyl, C7H9"}, "about": "A calculated cycle of thermal atomic layer deposition (ALD), in growth on one face of the film itself, so it says nothing of nucleation on another material. Its values are calculated, and use a measurement only where they say so. The precursor and the process may never have been tried, and volatility wasn't calculated. * marks an adsorbed species, (g) a gas and (s) a solid. Formulas show which atoms are joined, and no multiple bonds.", "caveat": "In rev-vdW-DF2's tests of this slab with Cl, CO and an adatom, a finer k-mesh than the energies' moved an energy of adsorption by up to 0.02 eV (1.0%), a wider cell (where the site was the same) by 0.05 eV (2.3%), and more held layers by 0.06 eV (2.9%), where the percentages are of those energies' mean size.", "series": ["Thermal ALD on Ir(111) with O2, in which the metal's precursor changes", "Thermal ALD on Ir(111) from Ir(EtCp)(CO)2, in which the co-reactant changes", "Thermal ALD from Ir(EtCp)(CO)2 and O2, in which the film or its face changes"], "conditions": "Ir(EtCp)(CO)2 at 10 Pa for 2 s, then O2 at 100 Pa for 10 s, each followed by 5 s in vacuum.", "method": {"slab": "The slab was cut from the crystal at rev-vdW-DF2's lattice (a = 3.859 Å), and is 11.1 Å thick, with its lowest 67% of atoms held.", "dft": "Plane-wave PAW DFT in our DFT code. Each adsorbed fragment and each step was calculated alone on a slab about 11 to 14 Å wide. Learned potentials proposed poses and paths, and rev-vdW-DF2 gave the structures and the adsorbates' harmonic vibrations. r²SCAN+rVV10, optB88-vdW and RPBE are single points on those. optB88-vdW is close kin to rev-vdW-DF2, so their agreement shows little. RPBE has no dispersion, and can leave a molecule unbound on those structures, which acts as a false barrier to its landing, so its kinetics means little for bulky precursors.", "network": "The steps were listed by rule: the loss of each ligand, the scissions of small fragments, chosen transfers of H and of ligands, and the ways to volatile products. A step outside that list may be faster. A metal complex or silane that any of our cycles doses is taken only in the pose in which it lands, even where a step makes it on the face. Some have a form that is lower by 0.2 to about 2 eV, so such a step can be far too slow. A larger ligand breaks down only by the one or two routes that a rough search with the learned potential PET-MAD found easiest, and takes H in one order. That choice matters: for one Ru precursor, adding other cycles' carbon fragments cut the growth 7 to 600 times, and the precursor's own deposition thousands of times.", "rates": "Harmonic transition-state theory, on the adsorbates' own modes less a saddle's lowest, with those under 50 cm⁻¹ raised to that, and ideal gases with their full entropy. There's no tunnelling, and equivalent paths count once. Diffusion and a molecule's landing in its adsorbed state are assumed to have no barrier. An atom joins or leaves a solid, with no barrier, as a bare adatom. On a flat face a lone one usually lies well above the solid, so the last ligand may leave more easily at a real step or island. A metal atom can also do so with one of the face's O, as at a kink, and in a further run with one halogen. Either can give etching, which may or may not be real. Where DFT's layers of a compound film's own elements, or of Al or Zn, gather into islands, atoms also pass straight between those and the solids, which can speed etching as well as growth, though a step's values are a lone adatom's. Other atoms first have to leave theirs.", "simulation": "Our own mean-field rate equations, with 15 sites a nm² and nothing fitted to measurements, ran from the clean face for up to 100 cycles. Residues can go on building up for thousands, so even a growth that isn't marked as still changing may later fall, or stop. By-products never return, one with a metal, Si or B but no C or H leaves no faster than its vapour pressure in that functional allows (where it isn't also a reactant, and the calculated solids and 100 Pa of O2 can make it up; RPBE's is often many powers of ten above the others', and can give false etching), and the face keeps its structure. In a cycle, residues stay on top and block the face, and a solid that their chemical potentials favour is only noted. The precursor was also run by itself, on the steps that all its cycles on this face share, and once more with its metal's carbides, nitrides, oxides and phosphides free to grow and one atomic layer of the film within reach. Any carbon of its own can also become graphite, with no barrier, in a third such run, and in no other. In those three its own O, and its N except on a nitride, are crowded as its other fragments are. No other solid has a surface of its own, so the model can miss the growth of an oxide that ends a real window. The cycles ended sooner only where they repeated exactly, or were very slow to integrate. Any others are marked as still changing if their deposit varied by over 5% plus 0.005 atoms a nm² in the last 30, unless they swing. A swing's mean can depend on the time steps. Bare foreign adatoms that are under 1e-20 a site name no solid, unless the face also holds islands of them, or bare carbon chains.", "crowding": "A fragment's binding weakens as in DFT's layers of it, or of one with the same two or more atoms other than H, and steeply beyond the densest, which a small cell can make too sharp for a large ligand. Any other, and NH3, is raised by the layer's spreading pressure times its van der Waals footprint, and if it's volatile by at most its binding. Any attraction in DFT's layers is left out, unless single atoms gather into islands. A gas with a calculated vapour pressure counts as volatile above 1e-4 Pa, a sharp switch that can itself start or stop the growth. Only this cycle's own layers lend their curves, so another cycle on this face may crowd the same fragment differently. A molecule that may lie on top of the layer takes almost no room, so one that evaporates slowly can pile up past a layer. A metal complex's saddle is raised as its reactants are, and any other by the mean of its two sides. There are no hydrogen bonds between unlike species, so NH3 and H2O are hindered too much. In 5678 of our rev-vdW-DF2 calculations of a fragment or a saddle in a layer of another, made after this rule was chosen, the mean rise was 0.52 eV, and 0.80 eV by this rule, whose mean error was 0.50 eV (77% of the rises' mean size). 40% of those layers were of O, CO, Cl or F, and 75% on pure metals. A full layer can jam, since a step's products need their whole size in it, which can give a false lack of growth. Growth can be very sensitive to those sizes: making one residue 7% smaller cut one cycle's a hundredfold, and giving fragments that differ only in H their own sizes, in place of one, moved some onsets by over 200 K, in several functionals alike. The model also assumes that H crowds only H, that bare metal atoms crowd only each other, that a co-reactant's own O, N, halogen, Si, B, Al or Zn species crowd only each other (but for O beside a halide or oxide precursor), and that all the rest crowd each other. In DFT's layers those groups do crowd each other. The assumption stands in for a real layer's defects and for reactions on top of it, so the groups' amounts can add up to more than a real face holds. One further run has a single group. Where a layer was calculated in two cells, and its lone fragment binds more strongly in the wider one than in the narrower, that gain counts as part of the crowding here, also for the fragments that take its curve, and so isn't in the printed steps."}, "checks_against_measurements": ["This model missed our pass mark against published processes (70% of each outcome right, and temperatures within 50 K, better than guessing their median and 75% in order). So did an earlier version, whose cases guided its changes. It ran at its own doses, on flat faces, and is fitted to no case, but wasn't built blind to any. Growth counted, self-limited or not, at any temperature that the paper tried, unless one foreign solid stayed favoured. The figures are rev-vdW-DF2's. Its new cases are too few for a pass. Of 6 processes that grew the metal, it grew it in 3, but all of those are just old cases with one more dose. In 6 that grew an oxide or a nitride, it grew no metal, but nothing else either. For 7 precursors, its temperatures of decomposition were a mean 219 K from the published ones (42% of the absolute temperature; +162 K with its sign), or 120 K (23%; +40 K) if their carbon can become graphite, against 85 K for guessing their median. Many of the published ones are only upper bounds, and one is disputed. On the old cases, which are no test of the changes, it grew the metal in 19 of the 24 that did (RPBE in 4, and rev-vdW-DF2 in 2 if every adsorbate crowds every other), and wrongly in 3 of the 11 that didn't. It was off by 78 K (16%; +58 K) in 18 lowest reported temperatures of growth, against 47 K for guessing, and by 267 K (50%; +255 K) in 8 of decomposition, or 126 K (24%; +37 K) with graphite, against 86 K. Temperatures outside 50 to 650 °C count as those ends, and without graphite 9 of the 15 precursors didn't decompose below 650 °C. Most of the processes that grew the metal burn the ligands of Ru, Rh or Ir, and none confirms the model's growth from a chloride, or of a silicide or an aluminide.", "Against the tabulated enthalpies of 26 whole reactions of 12 precursors (halides, carbonyls and RuO₄), for each molecule of precursor, the mean absolute error was 1.57 eV (47% of the mean size) in rev-vdW-DF2, 1.59 (47%) in r²SCAN+rVV10, 1.94 (57%) in optB88-vdW and 1.76 (52%) in RPBE. Every one was too far uphill in every method, so the methods' spread doesn't show this error. VASP repeated three of them in all but RPBE, and was a further 0.05 to 0.36 eV uphill (2% to 13% of the error). In rev-vdW-DF2, 93 differences between them of over 0.3 eV (5.1 on average) were 15% off, and 95% had the right sign. So rev-vdW-DF2 missed our pass mark (0.5 eV and 15%). For 3 that burn two precursors' ligands, the mean absolute error was 5.53 eV (8.9% of the mean size) in rev-vdW-DF2, 4.46 (7.1%) in r²SCAN+rVV10, 5.67 (9.1%) in optB88-vdW and 4.88 (7.8%) in RPBE. So rev-vdW-DF2 missed our pass mark (the same).", "Against 15 barriers of small molecules on Ru, Rh, Ir and NiAl, derived from measurements (three are those of functionals that match molecular beams, one of them RPBE), the mean absolute error was 0.41 eV (46% of the mean size) in rev-vdW-DF2, 0.50 (55%) in r²SCAN+rVV10, 0.35 (39%) in optB88-vdW and 0.16 (18%) in RPBE. On average rev-vdW-DF2 put the 7 from the gas 0.56 eV (77%) too low, the 5 splittings on the surface 0.29 eV (31%) too low and the 3 recombinations 0.28 eV (22%) too high. In rev-vdW-DF2, 29 differences between them of over 0.2 eV (0.87 on average) were 58% off, and 86% had the right sign. So rev-vdW-DF2 missed our pass mark (0.2 eV and 25%, with differences under 50% off and 85% right in sign). RPBE met it. Trends between faces are barely tested. No measured case had a halogen, a precursor or a large ligand, or was on Mo or a silicide.", "Against 9 binding energies of H, O and small molecules on Ru, Rh and Ir, derived from measurements, the mean absolute error was 0.33 eV (29% of the mean size) in rev-vdW-DF2, 0.49 (43%) in r²SCAN+rVV10, 0.33 (29%) in optB88-vdW and 0.29 (25%) in RPBE. In rev-vdW-DF2, all of them were too strong. RPBE's error is mostly that of NH₃ and two alkanes, which it binds too weakly or not at all. In rev-vdW-DF2, 7 differences between them of over 0.2 eV (0.61 on average) were 25% off, and 100% had the right sign. So rev-vdW-DF2 missed our pass mark (0.2 eV and 25%, with differences under 50% off and 85% right in sign). Trends between faces are barely tested. No measured case had a halogen, a precursor or a large ligand, or was on Mo or a compound."], "this_network": {"fragments": 95, "steps": {"with a saddle": 159, "with no saddle on their lowest proposed path": 1, "with an estimated top": 3, "left out for want of a value": 1}, "layers": 11, "left_out": ["CH3CH* + O* → CH3C* + OH*"]}, "how_steps_are_given": "Each functional's list is the reaction energy and the barrier (electronic, in eV), and log10 of the rate constant per second at 200, 300 and 400 °C. All are for the bare face, and count from reactants that lie apart, so crowding changes them. A rate is the constant times each reactant's coverage, and a landing's is for one site at its dose's pressure. The bonds and the prefactor are rev-vdW-DF2's, and the prefactor goes with the electronic barrier at 300 °C. The lists of fastest steps rank only scissions, chosen transfers and desorption, and not additions or most other reverse steps, which may be faster.", "cycle": {"simulation": "rev-vdW-DF2's at 375 °C", "outcome": "growth; the deposit rises steeply with a longer dose of Ir(EtCp)(CO)2, to several layers", "its last cycle's balance for each Ir atom, to two figures, without traces but with side reactions, which an endless supply of gas can make huge": "1.1 Ir(EtCp)(CO)2(g) + 1.6 O2(g) → Ir(s) + 0.1 IrO3(g) + 0.94 cyclo[C(CHCH3)CHCHCHCH](g) + 1.4 CO2(g) + 1.9 CO(g) + 0.82 H2(g) + 0.37 H2O(g)", "route": "One closed route along that cycle's net flows, for one unit of Ir. Others run beside it, so its net reaction needn't be the balance. On balance this route takes up no O2.", "net": {"reaction": "Ir(EtCp)(CO)2(g) → Ir(s) + cyclo[C(CHCH3)CHCHCHCH](g) + 2 CO(g) + 1/2 H2(g)", "electronic energy, and free energy at 200, 300 and 400 °C with each gas at 1 bar, in eV": {"rev-vdW-DF2": [2.37, 0.34, -0.03, -0.39], "r²SCAN+rVV10": [2.62, 0.59, 0.22, -0.14], "optB88-vdW": [2.28, 0.25, -0.11, -0.48], "RPBE": [2.29, 0.26, -0.11, -0.47]}, "agreement": "The functionals disagree on the sign at 300 °C, where they differ by up to 0.33 eV, or 281% of its mean size.", "by_other_methods": {"about": "Enthalpy at 298 K, partly from measurement. The gases and the solid's free atoms are in each method, in Gaussians, with rev-vdW-DF2's vibrations. The atoms condense by their elements' measured enthalpies of sublimation (CRC Handbook, 2000), and a compound forms from its elements in rev-vdW-DF2. It has no spin–orbit coupling, whose lowering of a heavy atom would put deposition further downhill. No rate or simulation uses it. Against the tabulated enthalpies of 12 reductions of gaseous halides and oxides by H₂, the mean absolute error was 0.46 eV (20% of the mean size) in ωB97M-V, 0.55 (23%) in ωB97M(2) and 0.35 (15%) in CCSD(T). So ωB97M-V missed our pass mark (0.5 eV and 15%). On the 26 reactions by which the slabs' methods were checked, the mean absolute error was 0.72 eV (21% of the mean size) in ωB97M-V, 0.85 (25%) in ωB97M(2) and 0.32 (9.4%) in CCSD(T). On the 3 that burn ligands, the mean absolute error was 1.68 eV (2.7% of the mean size) in ωB97M-V, 1.68 (2.7%) in ωB97M(2) and 0.32 (2.1%) in CCSD(T) (on the 1 that gave a value). No scored case had Rh or Ir.", "enthalpy_at_25_°C_eV": {"CCSD(T)": 2.09, "ωB97M-V": 1.91, "ωB97M(2)": 2.76}}}, "doses": [{"dose": "Ir(EtCp)(CO)2", "sum": "Ir(EtCp)(CO)2(g) → Ir(s) + cyclo[C(CHCH3)CHCHCHCH](g) + 2 CO(g) + 1/2 H2(g)", "steps": [{"step": "Ir(EtCp)(CO)2(g) → Ir(EtCp)(CO)2*", "rev-vdW-DF2": [-3.63, 0.0, 3.6, 3.6, 3.6], "r²SCAN+rVV10": [-4.21, 0.0, 3.6, 3.6, 3.6], "optB88-vdW": [-3.58, 0.0, 3.6, 3.6, 3.6], "RPBE": [-1.08, 0.0, 3.6, 3.6, 3.6]}, {"step": "Ir(EtCp)(CO)2* → Ir(EtCp)(CO)* + CO*", "rev-vdW-DF2": [-0.57, 0.19, 10.5, 10.9, 11.3], "r²SCAN+rVV10": [-0.64, 0.17, 10.7, 11.2, 11.4], "optB88-vdW": [-0.61, 0.15, 11.0, 11.3, 11.6], "RPBE": [-1.18, 0.0, 13.0, 13.1, 13.1], "bonds_at_the_saddle": "Ir–C 2.38 Å", "log10_prefactor": 12.6}, {"step": "Ir(EtCp)(CO)* → Ir(EtCp)* + CO*", "rev-vdW-DF2": [-0.27, 0.07, 12.0, 12.1, 12.2], "r²SCAN+rVV10": [-0.31, 0.04, 12.3, 12.3, 12.4], "optB88-vdW": [-0.29, 0.05, 12.1, 12.2, 12.3], "RPBE": [-0.48, 0.05, 12.2, 12.3, 12.3], "bonds_at_the_saddle": "Ir–C 2.48 Å", "log10_prefactor": 12.7}, {"step": "Ir(EtCp)* → Ir(cyclo[C(CHCH3)CHCHCHCH])* + H*", "rev-vdW-DF2": [0.16, 0.78, 5.8, 7.0, 7.9], "r²SCAN+rVV10": [0.04, 0.83, 5.3, 6.6, 7.5], "optB88-vdW": [0.23, 0.81, 5.5, 6.8, 7.7], "RPBE": [0.61, 0.95, 4.0, 5.5, 6.6], "bonds_at_the_saddle": "C–H 1.87 Å", "log10_prefactor": 13.9}, {"step": "Ir(cyclo[C(CHCH3)CHCHCHCH])* → Ir* + cyclo[C(CHCH3)CHCHCHCH]*", "rev-vdW-DF2": [-0.03, 0.7, 2.7, 4.2], "r²SCAN+rVV10": [-0.05, 1.29, -0.6, 1.7, 3.3], "optB88-vdW": [0.04, 0.7, 2.7, 4.2], "RPBE": [0.49, 1.71, -5.0, -2.0, 0.2], "bonds_at_the_saddle": "Ir–C 2.68 Å", "log10_prefactor": 13.0}, {"step": "cyclo[C(CHCH3)CHCHCHCH]* → cyclo[C(CHCH3)CHCHCHCH](g)", "rev-vdW-DF2": [3.68, 3.68, -19.0, -12.3, -7.5], "r²SCAN+rVV10": [4.26, 4.26, -25.1, -17.3, -11.8], "optB88-vdW": [3.48, 3.48, -16.8, -10.5, -6.0], "RPBE": [1.67, 1.67, 2.4, 5.4, 7.5], "log10_prefactor": 20.1}, {"step": "CO* → CO(g)", "times": "2", "rev-vdW-DF2": [2.18, 2.18, -6.5, -2.7, 0.0], "r²SCAN+rVV10": [2.43, 2.43, -9.2, -4.8, -1.8], "optB88-vdW": [2.13, 2.13, -6.0, -2.3, 0.4], "RPBE": [1.8, 1.8, -2.5, 0.7, 2.9], "log10_prefactor": 16.5}, {"step": "2 H* → H2*", "times": "1/2", "rev-vdW-DF2": [0.96, 1.01, 4.0, 6.0, 7.3], "r²SCAN+rVV10": [1.18, 1.19, 2.2, 4.4, 6.0], "optB88-vdW": [0.88, 0.95, 4.7, 6.5, 7.8], "RPBE": [0.77, 0.93, 4.9, 6.7, 7.9], "bonds_at_the_saddle": "H–H 0.76 Å", "log10_prefactor": 14.9}, {"step": "H2* → H2(g)", "times": "1/2", "rev-vdW-DF2": [0.05, 0.05, 11.1, 11.0, 11.0], "r²SCAN+rVV10": [0.06, 0.06, 11.0, 10.9, 10.9], "optB88-vdW": [0.06, 0.06, 11.0, 10.9, 10.9], "RPBE": [-0.02, 0.0, 11.8, 11.6, 11.5], "log10_prefactor": 11.4}, {"step": "Ir* → Ir(s)", "reaction_energy_eV": {"rev-vdW-DF2": -1.83, "r²SCAN+rVV10": -1.93, "optB88-vdW": -1.73, "RPBE": -1.72}}]}]}, "competing_reactions": {"fastest_steps_of_each_reactant_and_ligand": {"Ir(EtCp)(CO)2*": [{"step": "Ir(EtCp)(CO)2* → Ir(EtCp)(CO)* + CO*", "values": "as above"}, {"step": "Ir(EtCp)(CO)2* → Ir(CO)2* + (EtCp)*", "rev-vdW-DF2": [-0.22, 0.39, 9.1, 9.9, 10.4], "r²SCAN+rVV10": [-0.24, 0.41, 9.0, 9.7, 10.2], "optB88-vdW": [-0.21, 0.43, 8.7, 9.5, 10.0], "RPBE": [-0.48, 0.29, 10.2, 10.7, 11.1], "bonds_at_the_saddle": "Ir–C 2.39 Å", "log10_prefactor": 13.3}, {"step": "Ir(EtCp)(CO)2* → Ir(cyclo[C(CHCH3)CHCHCHCH])(CO)2* + H*", "rev-vdW-DF2": [-0.65, 0.57, 8.7, 9.5, 10.0], "r²SCAN+rVV10": [-0.85, 0.61, 8.2, 9.1, 9.7], "optB88-vdW": [-0.53, 0.59, 8.5, 9.3, 9.9], "RPBE": [-0.44, 0.62, 8.2, 9.0, 9.7], "bonds_at_the_saddle": "C–H 1.59 Å", "log10_prefactor": 14.5}, {"step": "Ir(EtCp)(CO)2* → Ir(EtCp)(CO)2(g)", "rev-vdW-DF2": [3.63, 3.63, -19.4, -12.6, -7.9], "r²SCAN+rVV10": [4.21, 4.21, -25.5, -17.7, -12.2], "optB88-vdW": [3.58, 3.58, -18.7, -12.1, -7.4], "RPBE": [1.08, 1.08, 7.8, 9.8, 11.2], "log10_prefactor": 19.4}], "O2*": [{"step": "O2* → 2 O*", "rev-vdW-DF2": [-2.37, 0.13, 11.9, 12.1, 12.3], "r²SCAN+rVV10": [-2.57, 0.22, 10.9, 11.3, 11.6], "optB88-vdW": [-2.37, 0.1, 12.2, 12.4, 12.5], "RPBE": [-2.16, 0.13, 11.8, 12.1, 12.2], "bonds_at_the_saddle": "O–O 1.68 Å", "log10_prefactor": 13.2}, {"step": "O2* → O2(g)", "rev-vdW-DF2": [1.59, 1.59, 0.3, 3.2, 5.1], "r²SCAN+rVV10": [1.55, 1.55, 0.8, 3.6, 5.5], "optB88-vdW": [1.61, 1.61, 0.2, 3.0, 5.0], "RPBE": [0.87, 0.87, 8.0, 9.5, 10.5], "log10_prefactor": 17.2}], "(EtCp)*": [{"step": "(EtCp)* → cyclo[C(CHCH3)CHCHCHCH]* + H*", "rev-vdW-DF2": [-0.56, 0.42, 9.7, 10.3, 10.8], "r²SCAN+rVV10": [-0.69, 0.35, 10.5, 10.9, 11.3], "optB88-vdW": [-0.5, 0.51, 8.7, 9.5, 10.0], "RPBE": [-0.36, 0.56, 8.2, 9.0, 9.7], "bonds_at_the_saddle": "C–H 1.39 Å", "log10_prefactor": 14.0}, {"step": "(EtCp)* + O* → cyclo[C(CHCH3)CHCHCHCH]* + OH*", "rev-vdW-DF2": [-0.3, 1.06, 3.0, 4.8, 6.0], "r²SCAN+rVV10": [-0.4, 1.13, 2.3, 4.2, 5.5], "optB88-vdW": [-0.25, 1.07, 3.0, 4.7, 6.0], "RPBE": [-0.16, 1.02, 3.4, 5.1, 6.3], "bonds_at_the_saddle": "C–H 1.43 Å, H–O 1.15 Å", "log10_prefactor": 14.1}], "CO*": [{"step": "CO* → CO(g)", "values": "as above"}, {"step": "CO* → C* + O*", "rev-vdW-DF2": [1.25, 3.12, -20.5, -14.8, -10.8], "r²SCAN+rVV10": [1.18, 3.24, -21.8, -15.9, -11.8], "optB88-vdW": [1.36, 3.23, -21.7, -15.8, -11.7], "RPBE": [1.66, 3.49, -24.5, -18.1, -13.6], "bonds_at_the_saddle": "C–O 1.82 Å", "log10_prefactor": 12.6}]}, "the_precursor_alone": {"about": "One dose and purge of the precursor on the clean face at 400 °C, in rev-vdW-DF2's simulation.", "gases_given_off_less_taken_up_per_nm2": {"CO(g)": 47, "Ir(EtCp)(CO)2(g)": -23, "cyclo[C(CHCH3)CHCHCHCH](g)": 20, "H2(g)": 19, "C2H2(g)": 0.14}, "left_on_each_nm2": {"CCHCHCCHC*": 2.3, "CCHCHC(C)CHC*": 1.0}, "one_of_its_routes": "Ir(EtCp)(CO)2(g) → Ir(s) + cyclo[C(CHCH3)CHCHCHCH](g) + 2 CO(g) + 1/2 H2(g)", "steps": [{"step": "Ir(EtCp)(CO)2(g) → Ir(EtCp)(CO)2*", "values": "as above"}, {"step": "Ir(EtCp)(CO)2* → Ir(EtCp)(CO)* + CO*", "values": "as above"}, {"step": "Ir(EtCp)(CO)* → Ir(EtCp)* + CO*", "values": "as above"}, {"step": "Ir(EtCp)* → Ir(cyclo[C(CHCH3)CHCHCHCH])* + H*", "values": "as above"}, {"step": "Ir(cyclo[C(CHCH3)CHCHCHCH])* → Ir* + cyclo[C(CHCH3)CHCHCHCH]*", "values": "as above"}, {"step": "cyclo[C(CHCH3)CHCHCHCH]* → cyclo[C(CHCH3)CHCHCHCH](g)", "values": "as above"}, {"step": "CO* → CO(g)", "times": "2", "values": "as above"}, {"step": "2 H* → H2*", "times": "1/2", "values": "as above"}, {"step": "H2* → H2(g)", "times": "1/2", "values": "as above"}, {"step": "Ir* → Ir(s)", "values": "as above"}]}, "by_thermodynamics": {"about": "Each reactant's most favourable overall reaction by itself or with the film, whatever its rate, among the calculated solids and this network's gases, by rev-vdW-DF2's free energy at 300 °C.", "Ir(EtCp)(CO)2": {"reaction": "Ir(EtCp)(CO)2(g) → Ir(s) + 23/4 C(s) + CO2(g) + 9/4 CH4(g)", "electronic energy, and free energy at 200, 300 and 400 °C with each gas at 1 bar, in eV": {"rev-vdW-DF2": [-3.76, -4.97, -5.19, -5.4], "r²SCAN+rVV10": [-3.87, -5.07, -5.3, -5.51], "optB88-vdW": [-3.78, -4.99, -5.21, -5.42], "RPBE": [-2.79, -4.0, -4.22, -4.43]}, "agreement": "The functionals agree on the sign at 300 °C, where they differ by up to 1.08 eV, or 22% of its mean size."}, "O2": {"reaction": "Ir(s) + O2(g) → IrO2(s)", "electronic energy, and free energy at 200, 300 and 400 °C with each gas at 1 bar, in eV": {"rev-vdW-DF2": [-2.81, -1.81, -1.61, -1.41], "r²SCAN+rVV10": [-2.98, -1.98, -1.78, -1.58], "optB88-vdW": [-3.06, -2.06, -1.87, -1.67], "RPBE": [-1.8, -0.8, -0.61, -0.41]}, "agreement": "The functionals agree on the sign at 300 °C, where they differ by up to 1.26 eV, or 86% of its mean size."}}, "decomposition_in_the_gas": {"method": "Single points in Gaussian bases in our DFT code, on PBE0-D3(BJ) structures, for the single steps that a search with the learned potential OrbMol-v2 found likeliest. Saddles have transition-state theory's rates, and bonds that break without one a ceiling, from rejoining at every collision. The rates are for 10 Pa of the vapour in 100 Pa of N2, and are forward ones alone, so less is lost where the products rejoin. Surfaces, chains and routes of several steps aren't counted, and can be far faster. Against 5 measured rates of silanes' and aluminium alkyls' eliminations at high pressure, the rates were off by a mean factor of 18.1 in ωB97M-V, 19.8 in PBE0-D3(BJ) and 86.0 in r²SCAN-D4. As free-energy barriers, in ωB97M-V, 8 differences between them of over 0.2 eV (0.68 on average) were 29% off, and 100% had the right sign. So ωB97M-V missed our pass mark (tenfold, with differences under 50% off and 85% right in sign). No transition metal's rate was checked, nor the slowing at low pressure. These rates aren't in the simulation.", "Ir(EtCp)(CO)2": {"fastest_at_400_°C": "Ir(EtCp)(CO)2 → Ir(EtCp)(CO) + CO", "doubts": ["Some of these results are doubtful; see the notes after them."], "log10 of a ceiling on the calculated channels' forward rate per second at 200, 300 and 400 °C": {"ωB97M-V": [-11.0, -5.8, -2.2], "PBE0-D3(BJ)": [-13.9, -8.2, -4.2], "r²SCAN-D4": [-14.0, -8.2, -4.2], "ωB97M(2)": [-13.7, -8.0, -4.0], "CCSD(T)": [-12.3, -6.9, -3.1]}, "notes_on_the_results": {"doubts": ["The fastest channel, Ir(EtCp)(CO)2 → Ir(EtCp)(CO) + CO, needs a change of spin, so its real rate may be lower by many powers of ten."]}}, "O2": {"fastest_at_400_°C": "O2 → 2 O", "log10 of a ceiling on the calculated channels' forward rate per second at 200, 300 and 400 °C": {"ωB97M-V": [-48.3, -38.7, -32.0], "PBE0-D3(BJ)": [-49.1, -39.4, -32.5], "r²SCAN-D4": [-51.4, -41.2, -34.1], "ωB97M(2)": [-47.9, -38.4, -31.7], "CCSD(T)": [-45.8, -36.6, -30.2]}}}}, "simulated_growth": {"about": "Simulated every 25 °C. Growth is the metal's atoms a nm² in the last cycle, and counts from 0.15. It's unlimited, as in chemical vapour deposition, if it's over 30 or if a dose of the precursor by itself still deposits over a quarter as much after 200 to 1,900 s of it, on the shared steps, which lack any traps or routes that this cycle's add. That deposit may then still be changing, by tenfold or more. What one reactant deposits otherwise is named at about that share, and etching is a net loss of the metal. Such rates assume an endless supply of gas. Self-limited growth needn't be saturated, since the cycle may clear the residues that stop a reactant by itself. A window is where growth is self-limited, the metal's share of the deposit is within 9 at.% of the film's, the precursor doesn't go on depositing with its residues, and no foreign solid is named. One is named only if it's favoured at the end of every dose (in unlimited growth, of the precursor's), among the elements and the incomplete set of compounds, nearly all binary, that were calculated. The face also has to hold over one atom a nm² of each of its foreign elements, even if only in whole ligands, so a solid may be favoured within a window too. Of several, the one that gains most for each of its atoms is named, though another may be more stable. Where the cycles swing, and no solid passes that test in all of them, one that passes it in over half of them is named. Wherever growth passed those tests as self-limited, up to five cycles were also run with the precursor's dose 100 times as long, and likewise with that of any co-reactant with Al or Zn. The precursor's part of a deposit is its metal, and that co-reactant's is all the rest. Unless that part was then under 4.5 atoms a nm², or under 7.5 times the usual growth, whole runs followed with the dose 10 and 100 times as long, and one that swings gives its mean. A rise from one length to the next is steep if each usual dose's length adds over 0.15 atoms a nm², and over a quarter of the usual growth. Growth doesn't count as self-limited where that part passes 45 atoms a nm² (80 for the precursor on a metal, with a co-reactant of Si or B, or with one of Al or Zn where the precursor alone deposits under 0.15) with or after a steep rise, even if it then levels off. Where the hundredfold dose gave under 45, but over 13.5 and over 22.5 times the usual growth, a dose 1,000 times as long was run too, which counts only if its own rise is steep. All those runs start from the clean face, which a longer dose can poison sooner, so a rise can be missed. The amounts are given up to 400 °C, and not for the further runs. All four functionals put every checked deposition from a halide, a carbonyl or RuO4 too far uphill, by about half of its enthalpy's mean size, so a lack of growth, or etching, may be false even where they agree.", "doubt": "At 600 °C in r²SCAN+rVV10 the deposit rises in step with the precursor's dose, though the precursor alone deposits almost nothing. That run has only the shared steps, and may crowd the precursor's own O, N or Si differently, so either result may be false. As the precursor lands, a ligand already lets go of much of its hold on the metal, so its binding includes that, and its first barriers aren't those of the whole molecule. Whether a search finds such a form is partly chance, and can make similar precursors' binding differ by over 2 eV. The precursor's carbon has no sink in the model's main runs, so any that stays shuts the face, and limits the growth by assumption. A lack of deposition by the precursor alone, or a window's upper end, is therefore no sign that it's stable. In the other limit, if its carbon can also become graphite with no barrier, which may be too easy, the precursor alone first goes on depositing at 225 °C in rev-vdW-DF2. Only bare C atoms and chains become graphite, so any other fragments can jam the face, and delay that by over 100 K. IrO2 or IrO3 leaves as fast as its vapour pressure in the model allows at 325 to 650 °C in rev-vdW-DF2; 500 to 650 °C in r²SCAN+rVV10; 350 to 650 °C in optB88-vdW. That rate is an upper bound, and the pressure can be several powers of ten off, so any etching, onset or end of growth there is unsure. Up to 400 °C the film is etched as IrO3 in only some functionals (50 to 400 °C in RPBE), so that may be their error. At 50 °C that gas's vapour pressure is about 1e-21 Pa in rev-vdW-DF2, 1e-30 Pa in r²SCAN+rVV10, 1e-22 Pa in optB88-vdW and 1e2 Pa in RPBE.", "rev-vdW-DF2": {"outcomes": {"50 to 175 °C": "no growth of Ir, with solid C favoured", "200 to 300 °C": "self-limited growth, with solid C favoured", "325 to 400 °C": "growth; the deposit rises steeply with a longer dose of Ir(EtCp)(CO)2, to several layers", "425 to 650 °C": "etching"}, "°C": [100, 150, 200, 250, 300, 350, 400], "Ir in a cycle": [0, 0.0072, 0.27, 1.8, 1.3, 16, 16], "Ir from the precursor alone, with no sink for its carbon": [0, 0.0062, 0.027, 0.28, 0.052, 0, 0], "Ir from the precursor alone, if its residues can form solids, and its carbon graphite, with no barrier": [0, 0.0062, 0.029, 0.74, 1.4, 2.1, 43], "atoms a nm² in a cycle with longer doses of Ir(EtCp)(CO)2": {"200 °C": {"times as long": [1, 10, 100], "Ir": [0.27, 0.94, 4.3]}, "225 °C, where a longer dose's amounts are still changing": {"times as long": [1, 10, 100], "Ir": [1.2, 3.2, 6.4]}, "250 °C, where a longer dose's amounts are still changing": {"times as long": [1, 10, 100], "Ir": [1.8, 3.9, 7.8]}, "275 °C, where a longer dose's amounts are still changing": {"times as long": [1, 10, 100], "Ir": [3.7, 8.2, 16]}, "300 °C, where a longer dose's amounts are still changing": {"times as long": [1, 10, 100], "Ir": [1.3, 4.8, 13]}, "325 °C": {"times as long": [1, 10, 100], "Ir": [14, 58, 300]}, "350 °C": {"times as long": [1, 10, 100], "Ir": [16, 77, 250]}, "375 °C": {"times as long": [1, 10, 100], "Ir": [19, 75, 210]}, "400 °C": {"times as long": [1, 10, 100], "Ir": [16, 61, 190]}}, "still_changing_in_the_last_cycle": "225 to 300 °C", "C left in broken ligands by its first dose": [13, 20, 20, 20, 20, 20, 21], "at_175_°C_where_the_cycles_give_no_growth": {"left_on_each_nm2": {"O*": 11, "CCHCHC(C)CHC*": 2.4, "CCHCHCHCCHC*": 0.49}, "most_limiting_step": "None was confirmed. Making IrO(EtCp)* → IrO* + (EtCp)* ten times faster both ways raises the growth a few cycles later from 0.037 to 0.23, the most of 16 tried that pile up no residue, but that gain fades. Over the last 20 of 200 more cycles the mean growth is 0.044 with that haste, and 0.026 without. No other step was followed so long."}}, "r²SCAN+rVV10": {"outcomes": {"50 °C": "no growth of Ir, with solid IrO2 favoured", "75 to 250 °C": "no growth of Ir, with solid C favoured", "275 to 300 °C": "self-limited growth, with solid C favoured", "325 to 525 °C": "self-limited growth", "550 to 600 °C": "growth; the deposit rises steeply with a longer dose of Ir(EtCp)(CO)2, to several layers", "625 to 650 °C": "etching"}, "°C": [100, 150, 200, 250, 300, 350, 400], "Ir in a cycle": [0, 0, 0, 0.099, 0.24, 8.2, 14], "Ir from the precursor alone, with no sink for its carbon": [0.0088, 0, 0, 0.018, 0.029, 0.014, 0], "Ir from the precursor alone, if its residues can form solids, and its carbon graphite, with no barrier": [0.0088, 0, 0, 0.03, 0.16, 8.4, 0.91], "atoms a nm² in a cycle with longer doses of Ir(EtCp)(CO)2": {"275 °C, where a longer dose's amounts are still changing": {"times as long": [1, 10, 100], "Ir": [0.26, 0.82, 1.3]}, "300 °C, where a longer dose's amounts are still changing": {"times as long": [1, 10, 100], "Ir": [0.24, 0.53, 1.1]}, "325 °C, where a longer dose's amounts are still changing": {"times as long": [1, 10, 100], "Ir": [3.1, 0.29, 42]}}, "still_changing_in_the_last_cycle": "275 to 300 °C", "where_the_layer_swings_from_cycle_to_cycle_so_that_the_last_ones'_mean_is_given": "325 °C", "C left in broken ligands by its first dose": [13, 15, 20, 20, 20, 20, 21], "at_250_°C_where_the_cycles_give_no_growth": {"left_on_each_nm2": {"O*": 11, "CCHCHC(C)CHC*": 1.4, "CCHCHCCHC*": 1.2, "CCHCHCHCCHC*": 0.57}, "most_limiting_step": "None was confirmed. Making CCHCHC(C)CHC* → CCHCHCCHC* + C* ten times faster both ways raises the growth a few cycles later from 0.098 to 0.21, the most of 20 tried that pile up no residue, but that gain fades. Over the last 20 of 200 more cycles the mean growth is 0.064 with that haste, and 0.078 without. No other step was followed so long."}}, "optB88-vdW": {"°C": [100, 150, 200, 250, 300, 350, 400], "Ir in a cycle": [0.075, 0.21, 1.6, 8.1, 180, 220, 250], "Ir from the precursor alone, with no sink for its carbon": [0.026, 0.037, 0.37, 3.9, 9.9, 0, 0], "Ir from the precursor alone, if its residues can form solids, and its carbon graphite, with no barrier": [0.026, 0.037, 0.37, 4.9, 18, 210, 350], "atoms a nm² in a cycle with longer doses of Ir(EtCp)(CO)2": {"175 °C, where a longer dose's amounts are still changing": {"times as long": [1, 10, 100], "Ir": [0.65, 1.9, 8.2]}, "200 °C, where a longer dose's amounts are still changing": {"times as long": [1, 10, 100], "Ir": [1.6, 6.2, 21]}}, "still_changing_in_the_last_cycle": "150 to 175, 225 and 275 °C", "C left in broken ligands by its first dose": [11, 17, 19, 19, 19, 20, 21], "at_125_°C_where_the_cycles_give_no_growth": {"left_on_each_nm2": {"O*": 9.8, "CCHCHC(C)CHC*": 2.7, "IrO3*": 0.36, "CCHCHCHCCHC*": 0.06}, "most_limiting_step": "IrO(EtCp)* → IrO* + (EtCp)*, in the dose and purge of Ir(EtCp)(CO)2. Its barrier on the bare face is 1.08 eV. Made ten times faster both ways, it raises the growth a few cycles later from 0.085 to 0.28, the most of 11 tried that pile up no residue. Over the last 20 of 200 more cycles the mean growth is 0.19 with that haste, and 0.057 without."}}, "RPBE": {"outcomes": {"50 °C": "etching", "75 to 350 °C": "etching, with solid C favoured", "375 to 650 °C": "etching"}, "°C": [100, 150, 200, 250, 300, 350, 400], "Ir in a cycle": [-40, -280, -1300, -4600, -12000, -26000, -49000], "Ir from the precursor alone, with no sink for its carbon": [0, 0, 0, 0, 0.078, 1.1, 4.4], "Ir from the precursor alone, if its residues can form solids, and its carbon graphite, with no barrier": [0, 0, 0, 0, 0.078, 1.1, 6.2], "C left in broken ligands by its first dose": [0, 0.056, 0.37, 1.6, 5.1, 6.5, 1.2]}, "rev-vdW-DF2, if every adsorbate crowds every other": {"50 °C": "no growth of Ir, with solid IrO2 favoured", "75 to 300 °C": "no growth of Ir, with solid C favoured", "325 to 350 °C": "growth, with solid C favoured; the deposit rises steeply with a longer dose of Ir(EtCp)(CO)2, to several layers", "375 °C": "etching, with solid C favoured", "400 to 425 °C": "growth, with solid C favoured; the deposit rises steeply with a longer dose of Ir(EtCp)(CO)2, to several layers", "450 to 525 °C": "etching, with solid C favoured", "550 to 650 °C": "etching"}}, "one_simulated_cycle": {"about": "Cycle 3 of rev-vdW-DF2's simulation at 375 °C, on each nm². Only the largest amounts are given.", "doses": [{"dose": "Ir(EtCp)(CO)2", "gases_given_off_less_taken_up": {"CO(g)": 36, "Ir(EtCp)(CO)2(g)": -20, "cyclo[C(CHCH3)CHCHCHCH](g)": 18, "H2(g)": 15, "CO2(g)": 5.1, "H2O(g)": 2.1, "C2H2(g)": 0.079}, "left_after_its_purge": {"CCHCHC(C)CHC*": 1.6, "CCHCHCCHC*": 1.4, "O*": 0.55, "CCHCHCHC*": 0.22}}, {"dose": "O2", "gases_given_off_less_taken_up": {"O2(g)": -29, "CO2(g)": 21, "H2O(g)": 4.8, "IrO3(g)": 1.9}, "left_after_its_purge": {"O*": 7.8}}]}, "simulated_window_up_to_400_°C": {"rev-vdW-DF2": "none", "r²SCAN+rVV10": "325 to 400 °C", "optB88-vdW": "none", "RPBE": "none", "agreement": "The functionals disagree on whether there is one.", "rev-vdW-DF2, if every adsorbate crowds every other": "none", "rev-vdW-DF2, if the steps whose tops weren't found have no barrier": "none", "what the precursor's own deposition leaves of each window if its carbon can also become graphite with no barrier": {"r²SCAN+rVV10": "325 and 400 °C"}, "solids_within_a_cycle": "At 375 °C rev-vdW-DF2 favours solid C after Ir(EtCp)(CO)2, by 1.01 eV an atom; and IrO2 after O2, by 0.36 eV an atom. The model keeps such atoms on top, for another dose to remove, so a real film may be less pure, or that solid.", "self-limited growth, without the window's other conditions": {"rev-vdW-DF2": "200 to 300 °C", "r²SCAN+rVV10": "275 to 400 °C", "optB88-vdW": "150 to 200 °C", "RPBE": "none"}}}